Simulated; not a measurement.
{"step": "Mo(N(CH3)2)4* → Mo(N(CH3)2)3* + N(CH3)2*", "covered_by": "NH*, 18 in the cell, or 10.8 a nm²", "face": "Mo(321)", "about": "Part of a network of reactions for the thermal atomic layer deposition of Mo on itself. The slab was cut from the crystal at rev-vdW-DF2's lattice (a = 3.149 Å), and is 8.2 Å thick, with its lowest 45% of atoms held. It has narrow (110) terraces, between close-packed steps. In rev-vdW-DF2's tests of this slab with Cl, CO and an adatom, a finer k-mesh than the energies' moved an energy of adsorption by up to 0.02 eV (0.9%), a wider cell (where the site was the same) by 0.010 eV (0.5%), and more held layers by 0.007 eV (0.4%), where the percentages are of those energies' mean size.", "method": "Plane-wave PAW DFT in our DFT code. rev-vdW-DF2 made the structures and vibrations, from starts that learned potentials proposed, and r²SCAN+rVV10, optB88-vdW and RPBE are single points on those structures. optB88-vdW is close kin to rev-vdW-DF2, so their agreement shows little. RPBE has no dispersion, so it binds large fragments too weakly, to the slab and to each other. A star marks what is adsorbed. Energies are electronic, with no zero-point energy unless they say so. PET-MAD ran with D3 dispersion. The slab is Mo99, with its lowest 45 atoms held, in a cell of 1.67 nm² by 30 Å, with a dipole correction. Its k-mesh is 2×2 shifted for structures and 2×2 shifted for energies, which are extrapolated from a Gaussian smearing of 0.2 eV. Each energy had a search for lower electronic states. rev-vdW-DF2's also tested for a magnet, and the other methods have spin only where it found one. In a bond or a structure the slab's atoms are marked (s) and the layer's (l), and z is from the slab's highest atom under the layer alone. Atoms count as bonded within 1.22 times the sum of their covalent radii plus 0.1 Å, and hollows of different stacking aren't told apart. Wavenumbers are with the slab held still, so by the reduced mass the stretch of a bond to one of its atoms is too low, by up to about half where that atom is much the lighter. The layer is held still too, so the stretch of a heavy atom's bond to one of its light atoms can be several times too low. The layer's copies are spectators, and whatever the equation names is added to them. Every structure has that same count, which stay whole on the slab but are arranged anew, and its energy is taken against the layer alone, as its own search arranged it, which needn't be the lowest way. What is added can squeeze the spectators into the rest of a small cell, which can cost more than on a wide face at this coverage. Only a metal atom that is added, bare or in a complex, may bond to spectators, and not if one of its ligands is their like. Any other bond to one counts as another species, and so as another step. Whether such a layer would form, or last at a process's temperature, isn't tested here. Each reactant and product is at its lowest found, in a cell of its own with the whole layer. But Mo(N(CH3)2)4* was sought by landing the free molecule, so a lower form may lie behind a barrier. A path may pass through such a form, and the values still count from the given one.", "the_layer_alone_in_rev-vdW-DF2": {"copies_by_their_bonds": {"N to 3 Mo": 18}}, "search": "The learned potential PET-MAD began 36 scans and 80 guesses with the bonds half made, tried tops in 64 further arrangements of the spectators, and refined the lowest. DFT tried 3 of its lowest paths, and a lower one may exist. Moves between sites, of the spectators too, are taken to be faster than the step.", "known_errors": ["Against 15 barriers of small molecules on Ru, Rh, Ir and NiAl, derived from measurements (three are those of functionals that match molecular beams, one of them RPBE), the mean absolute error was 0.41 eV (46% of the mean size) in rev-vdW-DF2, 0.50 (55%) in r²SCAN+rVV10, 0.35 (39%) in optB88-vdW and 0.16 (18%) in RPBE. On average rev-vdW-DF2 put the 7 from the gas 0.56 eV (77%) too low, the 5 splittings on the surface 0.29 eV (31%) too low and the 3 recombinations 0.28 eV (22%) too high. In rev-vdW-DF2, 29 differences between them of over 0.2 eV (0.87 on average) were 58% off, and 86% had the right sign. So rev-vdW-DF2 missed our pass mark (0.2 eV and 25%, with differences under 50% off and 85% right in sign). RPBE met it. Trends between faces are barely tested. No measured case had a halogen, a precursor or a large ligand, or was on Mo or a silicide.", "In all 26 whole reactions that were checked against tabulated enthalpies (of metal halides, carbonyls and RuO₄), all four methods put the way from the gaseous precursor to the film too far uphill, by a mean 1.6 to 1.9 eV a molecule (47% to 57% of the mean size). Their spread doesn't show this error, and how it's shared among the steps is unknown.", "That check is of clean faces. Among spectators only two values were checked, water's binding among O on Ru and CO's barrier to burning among O on Rh (with 0.44 of a layer, against the measured 0.5), and the mean absolute error was 0.18 eV (20% of the mean size) in rev-vdW-DF2, 0.33 (37%) in r²SCAN+rVV10, 0.18 (21%) in optB88-vdW and 0.27 (30%) in RPBE. These are too few for a pass.", "A lower arrangement may exist. A fragment that is no step's reactant has seldom had such a start.", "Of 161 random states and tops on covered faces, a search twice as long from another seed found one lower by over 0.1 eV for 29 (18%), by 1.12 eV at most, and only a higher one for 25. It found one for 1 of the 2 that had none.", "In 14 random cases with no spin in the narrower cells, VASP's r²SCAN+rVV10 gave the saddles' heights over their two ends within 0.008 eV of this program's on average (1.0% of their mean size), and 0.04 eV at worst."], "outcome": "On the lowest proposed path DFT couldn't converge this step's saddle, so the barrier is only an estimate, which may be too high or too low. The top is no stationary point: DFT relaxed it with its reacting coordinates held where PET-MAD's path was highest, and with springs on any other bond within the adsorbate that was about to part. Its distances from the slab were held too, as a first relaxation slid away from that point or was otherwise unsound. ", "in_rev-vdW-DF2": {"apart": {"Mo(N(CH3)2)4*": "no bond to the slab"}, "at_the_top": {"bonds_to_the_slab_Å": {"N15–Mo(s)": [2.34]}, "own_bonds_Å": {"Mo1–N6": 2.0, "C2–N6": 1.44, "N6–C7": 1.46, "Mo1–N15": 2.19, "C11–N15": 1.47, "N15–C16": 1.48, "Mo1–N24": 1.94, "C20–N24": 1.45, "N24–C25": 1.47, "Mo1–N33": 2.02, "C29–N33": 1.46, "N33–C34": 1.45}, "bader_charge_e": -0.16, "bader_charges_e": {"Mo1": 1.64, "C2": 0.36, "N6": -1.06, "C7": 0.33, "C11": 0.3, "N15": -1.08, "C16": 0.31, "C20": 0.32, "N24": -1.04, "C25": 0.32, "C29": 0.34, "N33": -1.04, "C34": 0.33}, "work_function_eV": {"the_layer_alone": 2.89, "with_it": 2.67}, "moment_of_the_cell_μB": 1.15, "wavenumbers_cm-1": "60i 28i 44 55 61 73 74 102 113 120 123 129 142 152 184 187 196 204 214 219 223 250 256 260 277 278 289 302 311 323 328 346 366 377 455 471 535 538 559 871 914 915 930 1006 1007 1015 1026 1039 1042 1054 1058 1076 1090 1097 1103 1106 1115 1126 1151 1177 1192 1202 1210 1365 1371 1374 1376 1382 1393 1397 1400 1404 1409 1411 1418 1420 1430 1431 1432 1433 1436 1440 1443 1448 1453 1456 1460 2613 2819 2830 2831 2836 2852 2871 2873 2877 2880 2881 2891 2905 2912 2921 2932 2956 2982 2986 3007 3040 3056 3067 3106", "to_the_nearest_spectators_Å": ["H23–H(l) 1.86", "H17–H(l) 1.86", "H21–H(l) 2.08"], "structure_Å": "Mo1 0.00 0.00 3.35; C2 -2.91 -0.70 3.25; H3 -3.57 -0.98 4.10; H4 -3.45 -1.07 2.33; H5 -2.89 0.40 3.17; N6 -1.58 -1.23 3.37; C7 -1.54 -2.64 3.70; H8 -1.08 -2.83 4.69; H9 -2.56 -3.07 3.75; H10 -0.97 -3.24 2.97; C11 2.26 2.07 3.08; H12 2.72 2.96 2.60; H13 2.89 1.20 2.84; H14 2.32 2.24 4.17; N15 0.89 1.85 2.60; C16 0.04 2.98 3.01; H17 0.16 3.87 2.37; H18 -1.02 2.68 2.99; H19 0.26 3.29 4.04; C20 1.75 -2.54 3.18; H21 2.85 -2.69 3.11; H22 1.36 -3.36 3.83; H23 1.33 -2.65 2.18; N24 1.45 -1.23 3.74; C25 2.24 -1.03 4.96; H26 1.99 -1.80 5.72; H27 3.32 -1.13 4.73; H28 2.06 -0.05 5.39; C29 -1.44 -0.07 6.08; H30 -2.14 0.63 6.59; H31 -0.87 -0.58 6.89; H32 -2.03 -0.83 5.57; N33 -0.56 0.64 5.18; C34 0.19 1.60 5.97; H35 0.67 1.11 6.85; H36 -0.47 2.39 6.38; H37 0.99 2.09 5.40; Mo(s) 1.11 1.64 0.28; H(l) 0.66 -3.99 1.09; H(l) 1.37 4.38 1.05; H(l) 3.14 -2.56 1.06"}}, "notes": ["On the clean face's lowest proposed path DFT found no saddle, as it only falls towards the products, so there is no top to compare.", "Mo(N(CH3)2)4* is bound differently on the clean face (Mo to 4 Mo; N to 1 Mo (×3); C to 1 Mo (×2)), so the two faces' values are of unlike states.", "In RPBE the reactant lies above the free molecule at this structure, so barriers and rates from that state mean little there."], "doubts": ["The barrier to getting through the layer from the gas has no estimate here, and may be what limits this step.", "Some of these results are doubtful; see the notes after them."], "notes_on_the_results": {"doubts": ["In rev-vdW-DF2 1 of 4 starts of Mo(N(CH3)2)4* on the clean face didn't stay as they were. The lowest of those became Mo(N(CH3)2)2* + 2 N(CH3)2*, 1.67 eV below the given state, which may be short-lived."]}, "run_times": ["a search for a fragment's layers with the learned potential PET-MAD (171 atoms): 4,834 s on 16 vCPUs (Intel Xeon).", "anneals by molecular dynamics, and relaxations with a learned potential, and not DFT (135 atoms): 93 s on one shared H100.", "relaxations with a learned potential, and not DFT (135 atoms): 2 s on one shared H100.", "rev-vdW-DF2 relaxation of a slab in our DFT code, 4 runs (135 atoms): 174 to 371 s each on 16 vCPUs (AMD EPYC, Intel Xeon).", "rev-vdW-DF2 single point on a slab in our DFT code, with a search for lower electronic states, 4 runs (135 to 172 atoms): 61 to 1,404 s each on 16 vCPUs (AMD EPYC).", "a search for a fragment's poses with the learned potential PET-MAD (136 atoms): 3,778 s on 16 vCPUs (Intel Xeon).", "a search for a step's saddles with the learned potential PET-MAD, 2 runs (136 to 172 atoms): 1,074 to 11,745 s each on 16 vCPUs (AMD EPYC, Intel Xeon).", "a search for a fragment's poses among spectators with the learned potential PET-MAD (172 atoms): 961 s on 16 vCPUs (Intel Xeon).", "rev-vdW-DF2 search for a saddle and its ends in our DFT code, with the learned potential PET-MAD choosing the steps (172 atoms): 14,430 s on 16 vCPUs (AMD EPYC).", "r²SCAN+rVV10 single point on a slab in our DFT code, with a search for lower electronic states (135 atoms): 407 s on 16 vCPUs (Intel Xeon).", "optB88-vdW single point on a slab in our DFT code, with a search for lower electronic states, 2 runs (135 to 172 atoms): 78 to 1,580 s each on 16 vCPUs (AMD EPYC, Intel Xeon).", "RPBE single point on a slab in our DFT code, with a search for lower electronic states, 2 runs (135 to 172 atoms): 78 to 1,658 s each on 16 vCPUs (Intel Xeon).", "rev-vdW-DF2 relaxation of a held top in our DFT code, with the learned potential PET-MAD choosing the steps (172 atoms): 801 s on 16 vCPUs (Intel Xeon).", "a single point in our DFT code, with no result as it passed its time limit: 10,804 s on 16 vCPUs (Intel Xeon).", "r²SCAN+rVV10 single point on a slab in our DFT code, with a search for lower electronic states (172 atoms): 2,219 s on 32 vCPUs (AMD EPYC).", "rev-vdW-DF2 force constants of an adsorbate by finite differences in our DFT code, 7 runs (172 atoms): 2,471 to 7,277 s each on 16 vCPUs (AMD EPYC, Intel Xeon)."]}